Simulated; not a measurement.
{"formula": "MnPd3Ga2", "space_group": "P2/m", "property": "magnetic ground state among collinear orders", "method": {"name": "r²SCAN", "program": "dft", "known_error": "On metals of V to Ni other than oxides and halides in our tests, it told rightly whether a magnet has a net moment or is an antiferromagnet in 82 of 96, made strong magnets' net moments 14% too large on average, and gave moments to 13 of 22 that have no magnetic order. Its competing phases and elements may have used any of our builds. Put on one zero, their energies agreed within 0.13 meV per atom in nine of ten, but about one magnetic run in fifty ended in another state."}, "notes": ["The moments are spins alone, and a site's is that within a sphere whose radius is about 0.4 of its atom's shortest bond.", "A label such as Pd2 counts that element's sites, in the structure's order.", "Plain r²SCAN's moments in the antiferromagnetic metals that we tested were about right where the measured ones are large, but 1 to 2 μB too high where those are about 2 μB or less. Plain r²SCAN also gives moments, small or large, to many metals that have no magnetic order."], "caution": "Some of these results are doubtful; see the notes after them.", "values": {"magnetic_order": "antiferromagnetic", "kind_of_order_is_decided_in_this_method": true, "net_moment_μB_per_formula_unit": 0.0, "site_moments_μB": {"Mn": [4.15, -4.15], "Pd2": [0.05, -0.05]}, "list_of_orders": [{"order": "the ground state's order (spins opposed in all of the Mn–Mn pairs at 2.94 Å, none at 3.25 Å, all at 4.47 Å and all at 5.97 Å)", "energy_meV_per_magnetic_atom": -45}, {"order": "spins opposed in all of the Mn–Mn pairs at 2.94 Å, none at 3.25 Å, none at 4.47 Å and all at 5.97 Å", "energy_meV_per_magnetic_atom": -43}, {"order": "spins opposed in all of the Mn–Mn pairs at 2.94 Å, all at 3.25 Å, none at 4.47 Å and none at 5.97 Å", "energy_meV_per_magnetic_atom": -22}, {"order": "spins opposed in all of the Mn–Mn pairs at 2.94 Å, none at 3.25 Å, none at 4.47 Å and none at 5.97 Å", "energy_meV_per_magnetic_atom": -10.6}, {"order": "parallel spins", "energy_meV_per_magnetic_atom": 0}]}, "structure": {"cell": {"a": 4.416, "b": 6.017, "c": 6.858, "beta": 105.77}, "sites": [["Mn", "2m", 0.1441, 0, 0.341], ["Pd", "2i", 0, 0.2568, 0], ["Pd", "4o", 0.3694, 0.2567, 0.679], ["Ga", "1d", 0.5, 0, 0], ["Ga", "1e", 0.5, 0.5, 0], ["Ga", "2n", 0.1444, 0.5, 0.3417]], "relaxed_in": "r²SCAN", "starting_structure": "a calculated one from the Alexandria database"}, "ground_state": {"method": "r²SCAN", "program": "dft", "energy_above_hull_meV_per_atom": 45}, "notes_on_the_results": {"notes": ["By their coarse meshes of k-points, the list's energies can be several meV off.", "Spins are opposed in all of the Mn–Mn pairs at 2.81 Å and in none at 3.30 Å. The spins form alternating (1 1 −2) layers, 2.7 Å apart.", "This is the lowest state found from 16 collinear starts. The list's distances and energies, per Mn, are from rougher runs with fewer k-points, on the structure relaxed from parallel spins. With the two compared states relaxed and with the full k-points, this state lies 45 meV per Mn below parallel spins. The list leaves out further states, from −0.7 up."]}}